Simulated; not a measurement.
{"formula": "Ag2O", "space_group": "Pn-3m", "property": "Seebeck coefficient against doping and temperature", "of": {"carriers": "holes"}, "method": {"name": "Boltzmann equation at a constant relaxation time, on r²SCAN's bands with spin–orbit coupling", "program": "The DFT code and BoltzTraP2 26.3.1", "known_error": "In our tests on six undoped semimetals at 300 K, it had the wrong sign in four, and missed the measured coefficients by 9 to 177 μV/K. In later tests with the DFT code on ScAs and WSi₂, whose bands overlap by over 1 eV, it had the right signs, and missed their small coefficients by up to 7 μV/K. In our tests on 18 doped crystals with gaps under 1 eV in r²SCAN, it missed 76 measured coefficients by 24 μV/K in the median, and nine in ten by under 100."}, "notes": ["BoltzTraP2 interpolated the bands from 47 k-points that symmetry leaves distinct, and misses further points near the edges by about 1 meV.", "The undoped values hang on the gap, and the coefficient above all on the assumption that electrons and holes have the same relaxation time.", "Each mass is that of one parabolic band with as many holes and the same conductivity or Seebeck coefficient. Those are of the holes alone, and count the undoped crystal's own among them.", "While one sign of carrier conducts, the coefficient depends on how the relaxation time changes with energy, and not on its length. The second set of values has scattering in proportion to the density of states, which in doped crystals missed measurements by more, nearly always falling short, and sometimes had the wrong sign.", "Doping only moves the Fermi level in the static crystal's bands, which is crude at 10²¹ per cm³. Phonon drag and polarons are left out, and whether the crystal can be so doped or so heated isn't calculated.", "The remaining notes are on the crystal's structure and ground state.", "r²SCAN puts Cu's and Ag's filled d levels too high, so such a compound's gap is typically 0.8 to 1.5 eV too narrow, and can close."], "caution": "Some of these results are doubtful; see the notes after them.", "values": {"net_doping_per_cm3": [1e+18, 1e+19, 1e+20, 1e+21], "seebeck_coefficient_microvolt_per_K": {"300 K": [29, 228, 114, 72], "600 K": [-65, 7, 203, 128], "900 K": [-61, -41, 144, 168]}, "seebeck_coefficient_with_scattering_by_density_of_states_microvolt_per_K": {"300 K": [-58, 134, 36, 23], "600 K": [-145, -120, 48, 40], "900 K": [-146, -145, -88, 48]}, "conductivity_over_relaxation_time_1e18_per_ohm_m_s": {"300 K": [0.13, 0.34, 2.5, 17], "600 K": [1.0, 0.96, 2.3, 17], "900 K": [2.8, 2.7, 3.0, 17]}, "undoped_seebeck_coefficient_microvolt_per_K": {"300 K": -65, "600 K": -72, "900 K": -63}, "undoped_seebeck_coefficient_with_scattering_by_density_of_states_microvolt_per_K": {"300 K": -123, "600 K": -147, "900 K": -146}, "undoped_conductivity_over_relaxation_time_1e18_per_ohm_m_s": {"300 K": 0.13, "600 K": 1.0, "900 K": 2.8}, "undoped_carriers_of_each_sign_per_cm3": {"300 K": 1.5e+18, "600 K": 1.4e+19, "900 K": 4e+19}, "fermi_level_below_the_valence_band_top_eV": {"300 K": [-0.05, 0.0, 0.09, 0.26], "600 K": [-0.07, -0.05, 0.04, 0.24], "900 K": [-0.1, -0.09, -0.02, 0.2]}, "conductivity_mass_in_electron_masses": {"300 K": [0.83, 0.87, 1.1, 1.6], "600 K": [1.2, 1.2, 1.3, 1.6], "900 K": [1.4, 1.4, 1.5, 1.7]}, "seebeck_mass_in_electron_masses": {"300 K": [0.69, 0.71, 0.91, 2.5], "600 K": [1.1, 1.1, 1.3, 2.4], "900 K": [1.7, 1.7, 1.8, 2.5]}, "highest_power_factor_over_relaxation_time_1e10_W_per_m_K2_s": {"300 K": 9.1, "600 K": 29, "900 K": 48}, "doping_at_that_power_factor_per_cm3": {"300 K": 1e+21, "600 K": 1e+21, "900 K": 1e+21}, "seebeck_coefficient_at_that_power_factor_microvolt_per_K": {"300 K": 72, "600 K": 128, "900 K": 168}, "with_a_coefficient_of_at_least_100_microvolt_per_K": {"highest_power_factor_over_relaxation_time_1e10_W_per_m_K2_s": {"300 K": 3.4}, "doping_at_that_power_factor_per_cm3": {"300 K": 1e+20}, "seebeck_coefficient_at_that_power_factor_microvolt_per_K": {"300 K": 100}}, "gap_of_these_bands_eV": 0.1}, "structure": {"origin_choice": 2, "cell": {"a": 4.757}, "sites": [["Ag", "4b", 0, 0, 0], ["O", "2a", 0.25, 0.25, 0.25]], "relaxed_in": "r²SCAN", "starting_structure": "a measured one from the Crystallography Open Database"}, "ground_state": {"method": "r²SCAN", "program": "dft", "energy_above_hull_meV_per_atom": 0, "magnetic_order": "none"}, "notes_on_the_results": {"notes": ["The undoped crystal's own electrons and holes change the coefficient by 10 μV/K or more up to 10¹⁹ per cm³ at 300 K, up to 10²⁰ at 600 K and up to 10²⁰ at 900 K, and the second set's often at heavier doping and lower temperature too. Those values, of which some even have their sign reversed, hang on the gap, and on giving electrons and holes the same relaxation time. r²SCAN usually makes a gap too narrow. HSE06 gives these bands a gap of 0.99 eV.", "The bands have a gap of 0.10 eV, against a gap of 0.24 eV without spin–orbit coupling. A narrow gap or an overlap can change much with the method, and these results with it.", "Within 0.3 eV of their top, the valence bands have maxima at Γ (one valley) and at Γ (one valley, shared by 2 bands, 0.21 eV lower).", "The highest power factor is sought among the dopings of 10¹⁷ to 10²¹ per cm³ that give the coefficient the carriers' own sign, and leave the Fermi level within 0.5 eV of the gap. At 300, 600 and 900 K it is still rising at one of those limits. At 300 K its coefficient is under 100 μV/K in size, so the carriers' own conduction of heat would leave a poor thermoelectric."]}, "run_times": {"this_property": ["r²SCAN+SOC single point with band energies, 3 runs (6 atoms, 256 k-points): from 9 s (bands at 8 k-points) to 14 s (bands at 31 k-points) on 4 vCPUs (AMD EPYC), summing to 36 s.", "BoltzTraP2, band interpolation and Boltzmann transport (6 atoms, 4 bands, 47 irreducible k-points): 5 s on 4 vCPUs (Intel Xeon).", "BoltzTraP2, band interpolation and search for valleys (6 atoms, 4 bands, 47 irreducible k-points): 3 s on 4 vCPUs (Intel Xeon).", "Together these used 2.9 vCPU-minutes."]}}